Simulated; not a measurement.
{"formula": "PrScGe", "space_group": "I4/mmm", "property": "Bader charges", "method": {"name": "r²SCAN, with Bader's analysis of the density", "program": "our DFT code", "known_error": "In our tests on ten compounds of lanthanides with 4f in the core, our DFT code's charge on the lanthanide was 0.03 to 0.08 e higher than VASP's, and no other element's differed by more."}, "notes": ["A Bader charge is not an oxidation state: in a salt it's usually smaller, and in an alloy it also counts how the atoms share the space.", "Our own script averages the atoms' charges, and gives any maximum of the density on a bond between two like atoms of a non-metal or metalloid to those atoms.", "Electrons between the atoms, as in an electride, count as an atom's unless the density has a maximum there.", "The remaining notes are on the crystal's structure and ground state.", "Pr is calculated as trivalent, with its 4f electrons held in the core, so their moment and levels are left out. Its PAW file is pslibrary's, regenerated with an added f projector that was set by agreement with VASP.", "r²SCAN can give a metal moments that are too large, or that the real one lacks, and can choose the wrong order."], "structure": {"cell": {"a": 4.337, "c": 16.121}, "sites": [["Pr", "4e", 0, 0, 0.1772], ["Sc", "4c", 0, 0.5, 0], ["Ge", "4e", 0, 0, 0.3795]], "relaxed_in": "r²SCAN", "starting_structure": "a calculated one from the Materials Project"}, "values": {"mean_charges_e": {"Pr": 1.24, "Sc": 0.98, "Ge": -2.22}, "mean_basin_volumes_Å3": {"Pr": 25.1, "Sc": 16.2, "Ge": 34.6}}, "ground_state": {"method": "r²SCAN", "program": "our DFT code", "energy_above_hull_meV_per_atom": 0, "magnetic_order_without_4f_moments": "ferromagnetic"}, "run_times": {"this_property": ["Our DFT code, r²SCAN single point with Bader charges (6 atoms, 576 k-points, spin-polarised): 42 s on 4 vCPUs (AMD EPYC)."]}}